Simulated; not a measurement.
{"formula": "GdZnTl", "space_group": "P6_3/mmc", "property": "orbital make-up of the electronic states", "method": {"name": "r²SCAN, with Löwdin's projections of the states", "program": "our DFT code", "known_error": "In our tests on 61 crystals, our DFT code and VASP agreed within 0.05 eV on a centre and 1 point on a share nine times in ten, but another choice of orbitals often changes a share by 10 to 60% of itself, and typically moves a centre by 0.1 eV, or by 0.3 for an early metal's d and 0.7 for a metal's p."}, "notes": ["Our DFT code projects the states on free atoms' orbitals, made orthogonal by Löwdin's method, and our own script averages over energy, so counts and shares are approximate.", "A shell's centre is the mean energy of the middle 80% of its filled states, over all its element's atoms, and its marks are the means around their 10% and 90% points. Its count includes its share of the bonds, so a formally empty shell has one too.", "In our tests against measurement (in arXiv:1505.05245 and arXiv:2007.11150), r²SCAN put the d states of Zn and Cd 1.6 to 3.2 eV too high.", "r²SCAN puts Gd's filled 4f states about 3 eV too high, and its empty ones too low.", "Energies are from the Fermi level, and states are counted down to −12 eV, or −17 for Gd 5d, Zn 3d, Tl 6s and Tl 6p. A shell may have gaps between its marks, so its centre is a mean and needn't be a level. Weight in a distant band can pull a mark far out, and the centre too.", "Densities of states are of both spins, and are converged to about 5%, except beside narrow peaks and in dips. Those at the Fermi level are averaged over about 0.1 eV, so beside a steep edge they take in its tail.", "The rest of the states lies in shells that aren't named, such as most elements' outer s, or in no orbital, as between the atoms. Most metals' empty p shells aren't projected on, so their neighbours' counts and shares take in part of that weight.", "The d shell of Gd is wide enough to take in part of the neighbours' states, so its weight in the filled states and at the Fermi level can be too high.", "These states are calculated without spin–orbit coupling, which would split Gd 4f and Tl 6p.", "The remaining notes are on the crystal's structure and ground state.", "A real form can lie above another if it is made at high pressure or temperature. DFT can also misrank two forms, as r²SCAN puts rutile above anatase, and hcp Co above bcc.", "r²SCAN can choose the wrong magnetic order in a metal."], "caution": "The crystal's structure or ground state is in some doubt; see the notes after the results.", "values": {"filled_shells": {"Gd 5d": {"electrons_per_atom": 2.3, "centre_eV": -2.25, "lower_mark_eV": -7.2, "upper_mark_eV": -0.4}, "Gd 4f": {"electrons_per_atom": 7.0, "centre_eV": -5.82, "lower_mark_eV": -5.9, "upper_mark_eV": -5.8}, "Zn 3d": {"electrons_per_atom": 9.9, "centre_eV": -7.56, "lower_mark_eV": -7.9, "upper_mark_eV": -7.3}, "Tl 6s": {"electrons_per_atom": 1.4, "centre_eV": -7.35, "lower_mark_eV": -8.7, "upper_mark_eV": -3.6}, "Tl 6p": {"electrons_per_atom": 2.8, "centre_eV": -2.24, "lower_mark_eV": -5.5, "upper_mark_eV": -0.6}}, "states_at_the_fermi_level_per_eV_per_atom": 0.44, "mean_states_per_eV_per_atom_in_ranges_from_the_fermi_level": {"−1.5 to 0 eV": 0.54, "−0.3 to 0 eV": 0.38, "0 to 0.3 eV": 0.43, "0 to 1.5 eV": 1.84}, "shares_at_the_fermi_level_percent": {"Gd 5d": 58, "Tl 6p": 28, "Gd 4f": 4, "Zn 3d": 1, "Tl 6s": 1, "the rest": 9}, "states_at_the_fermi_level_per_eV_per_atom_of_its_element": {"Gd 5d": 0.75, "Gd 4f": 0.049, "Zn 3d": 0.011, "Tl 6s": 0.01, "Tl 6p": 0.36}}, "structure": {"cell": {"a": 4.704, "c": 7.272}, "sites": [["Gd", "2a", 0, 0, 0], ["Zn", "2c", "1/3", "2/3", 0.25], ["Tl", "2d", "1/3", "2/3", 0.75]], "relaxed_in": "r²SCAN", "starting_structure": "a calculated one from the Materials Project"}, "ground_state": {"method": "r²SCAN", "program": "our DFT code", "energy_above_hull_meV_per_atom": 40, "magnetic_order": "ferromagnetic", "kind_of_order_is_decided_in_this_method": false}, "notes_on_the_results": {"notes": ["Within 1.5 eV of the Fermi level the density of states, per eV and atom and averaged over about 0.1 eV, is highest (8.25) at +1.30 eV. It stays above half of that from +1.18 to +1.48 eV. Within 1.5 eV of the Fermi level it is lowest (0.35) at +0.40 eV.", "The remaining notes are on the crystal's structure and ground state.", "The crystal lies 40 meV per atom above another structure of this formula, one from OQMD in space group P6_3mc.", "The magnetic order is undecided, since the lowest states are too close to rank with confidence."]}, "run_times": {"this_property": ["Our DFT code, r²SCAN single point with density of states (6 atoms, 405 k-points, 2,304-point k-mesh for the density of states, spin-polarised): 23 s on 16 vCPUs (AMD EPYC)."]}}